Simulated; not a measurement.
{"material": "P4₁2₁2 SiO₂(100) on Pm-3m FeCo(110)", "what": "A dielectric film's permittivity, and the inverse capacitance of its ideal interface, calculated in r²SCAN+rVV10", "check_against_measurements": "The interface capacitance from this method failed its check against measurements, so it is only an ideal, abrupt interface's and shouldn't be taken for a real device's. On six measured capacitors it did worse than guessing, being about 60 m²/F too low for two of amorphous Al₂O₃, for which sapphire stood in, and from 7 too low to 9 too high for the others. The permittivities were far better than guessing, but also missed the bars that were set beforehand: the static one through a few crystals with soft modes, and the electronic one narrowly.", "cell": {"method": "Both lattices are from r²SCAN+rVV10 in VASP, and the electrode is strained to fit the film. This is the pair's smallest fit, whose faces needn't be those that would grow. The learned potential PET-MAD, with D3's dispersion, relaxed 32 placings and chose the endings and how the two lie. The potential has no spin, so it held the electrode rigid, with stand-ins for any Fe or Co. r²SCAN+rVV10 in our DFT code then relaxed the stack to 0.01 eV/Å, within any symmetry that it nearly had, and with the electrode's last 3 Å held where that potential left it. In DFT the electrode started as a ferromagnet. It wasn't searched for unstable modes, and nothing tests whether the two would react.", "film": {"bulk_lattice_lengths_A": [4.954, 4.954, 6.855], "atoms": 60, "thickness_between_outer_atoms_A": 23.3, "plane_at_the_interface_before_relaxing": "1 Si and 1 O"}, "electrode": {"bulk_lattice_lengths_A": [2.828, 2.828, 2.828], "atoms": 30, "thickness_between_outer_atoms_A": 8.1, "plane_at_the_interface_before_relaxing": "3 Fe and 3 Co", "strain_in_the_plane": "+1.1% and −1.0%"}, "shortest_distance_across": "1.96 Å, from the electrode's Fe to the film's O"}, "definitions": "The permittivity is along the film's normal. For a film of thickness t, 1/C per area is t/(ε ε₀) plus this one interface's inverse capacitance, and a capacitor's other interface adds its own. t counts from where the film would begin if all its atoms had the density of its middle, and each Å by which that plane is moved into the film adds 11.29/ε m²/F. A negative value only means that the film acts thinner than t. The added oxide thickness is the same quantity in Å of SiO₂. The electrode's imperfect screening is included. A small part of that, the Fermi level's rise within its bands, was worked out from its levels outside the program. Here t counts from 1.03 Å above the electrode's highest atom. Our DFT code's own output counts t from the input's dielectric_boundary, midway between the two sides, and lacks that small part, so it prints another value.", "with_relaxed_ions": {"method": "r²SCAN+rVV10, on 5×4 k-points with 0.15 eV of Gaussian smearing. A charged sheet over the film draws in 3×10¹² electrons per cm², and the values come from a straight line through the potential's change in the film. The ions relax in its field, at 0 K, with the film free along its normal and in shear but clamped in its plane. Constant forces cancel those that the first relaxation left.", "program": "Our DFT code (PAW, 500 eV)", "known_error": "The permittivity was a median of 4% from measurements at room temperature, on 39 crystals, but four of the five measured above 30 came out 18 to 110% too high. The inverse capacitance failed its check, and in trials on about 40 stacks a thicker film, a tighter relaxation or an electrode's finer k-mesh moved it by up to 0.8 m²/F, but for one that then fell into another structure.", "warnings": ["Some of these results are doubtful; see the notes after them."], "moment_of_the_cell_bohr_magnetons": 71.2, "errors_from_the_lines_bend_and_any_leak_alone": {"permittivity": 0.04, "inverse_capacitance_m2_per_F": 0.3}, "static_permittivity": 4.11, "inverse_interface_capacitance_m2_per_F": -1.7, "added_oxide_thickness_A": -0.6, "notes_on_the_results": {"warnings": ["The gate stack's results may be inaccurate because the permittivity varies by 1.0% near the middle of the film. Use a thicker film of one material."]}}, "with_frozen_ions": {"method": "r²SCAN+rVV10, on 5×4 k-points with 0.15 eV of Gaussian smearing. A charged sheet over the film draws in 3×10¹² electrons per cm², and the values come from a straight line through the potential's change in the film. The ions are frozen.", "program": "Our DFT code (PAW, 500 eV)", "known_error": "The permittivity was 5% too high on average, against 36 measured crystals. This inverse capacitance wasn't compared with measurements. A k-mesh twice as fine moved it by up to 0.3 m²/F on ten electrodes. VASP repeated it within 0.5 on five of the six stacks that had a value in both codes.", "moment_of_the_cell_bohr_magnetons": 71.2, "errors_from_the_lines_bend_and_any_leak_alone": {"permittivity": 0.004, "inverse_capacitance_m2_per_F": 0.1}, "electronic_permittivity": 2.27, "inverse_interface_capacitance_m2_per_F": -1.6, "added_oxide_thickness_A": -0.6}, "bulk_crystal": {"method": "The dielectric response of the film's bulk crystal in r²SCAN+rVV10, along the film's normal, at 0 K and in a fixed cell", "program": "our DFT code", "known_error": "Against measurements, the electronic value was 5% too high on average (41 crystals). The static one was a median of 5% off (43), but up to 60% too high where a mode is soft, and over three times too high in rutile.", "pressure_at_this_lattice_GPa": -0.6, "static_permittivity": 4.1, "electronic_permittivity": 2.25}, "structure": {"about": "As relaxed above. The first 60 atoms are the film's.", "cell_in_the_plane_A": [[4.954, 0.0], [0.0, 6.855]], "symbols": "O Si O O Si O O Si O O Si O O Si O O Si O O Si O O Si O O Si O O Si O O Si O O Si O O Si O O Si O O Si O O Si O O Si O O Si O O Si O O Si O Fe Co Fe Co Fe Co Fe Co Fe Co Fe Co Fe Co Fe Co Fe Co Fe Co Fe Co Fe Co Fe Co Fe Co Fe Co", "positions_A": "0.41 3.05 38.77; 3.40 6.09 38.11; -0.05 5.77 38.31; 2.36 4.96 38.35; 0.83 4.33 38.06; 2.96 0.69 37.71; 0.77 4.25 36.40; 2.81 1.24 36.17; 1.29 1.64 35.88; 3.77 2.49 35.87; 0.35 2.93 35.59; 3.22 -0.09 35.32; 0.48 3.31 34.01; 3.36 -0.53 33.76; -0.07 5.88 33.49; 2.40 5.06 33.45; 0.88 4.62 33.16; 2.98 0.76 32.88; 0.73 4.21 31.60; 2.83 1.20 31.33; 1.30 1.65 31.06; 3.78 2.46 31.00; 0.35 2.91 30.72; 3.20 -0.09 30.43; 0.51 3.33 29.17; 3.36 -0.52 28.88; -0.06 5.89 28.63; 2.41 5.07 28.55; 0.89 4.63 28.28; 3.00 0.77 27.98; 0.71 4.20 26.74; 2.83 1.20 26.43; 1.30 1.65 26.18; 3.77 2.46 26.09; 0.35 2.91 25.84; 3.19 -0.09 25.53; 0.53 3.34 24.29; 3.37 -0.52 23.99; -0.06 5.89 23.74; 2.42 5.08 23.64; 0.89 4.63 23.39; 3.01 0.78 23.09; 0.71 4.20 21.84; 2.82 1.21 21.55; 1.29 1.65 21.30; 3.77 2.47 21.20; 0.35 2.91 20.94; 3.19 -0.08 20.65; 0.53 3.33 19.40; 3.40 6.28 19.13; -0.01 5.88 18.89; 2.47 5.00 18.83; 0.93 4.62 18.52; 3.00 0.65 18.14; 0.76 4.27 16.94; 3.54 1.25 16.74; 2.59 2.52 16.32; 0.12 1.74 16.91; 0.96 2.89 16.07; 3.42 0.18 15.51; 2.95 2.78 6.00; 0.47 2.78 6.00; 4.60 3.93 8.00; 3.77 1.64 8.00; 2.95 2.78 10.00; 0.48 2.78 10.01; 4.58 3.93 11.98; 3.78 1.65 12.02; 2.94 2.83 14.11; 0.46 2.81 13.88; 4.60 0.50 6.00; 2.12 0.50 6.00; 1.30 1.64 8.00; 0.47 6.21 8.00; 4.60 0.50 10.01; 2.12 0.50 10.00; 1.31 1.62 12.01; 0.48 6.21 12.00; 4.67 0.51 14.05; 2.12 0.43 13.92; 1.30 5.07 6.00; 3.77 5.07 6.00; 2.95 6.21 8.00; 2.12 3.93 8.00; 1.30 5.06 10.00; 3.77 5.07 9.99; 2.95 6.21 12.00; 2.12 3.92 12.00; 1.28 5.03 14.01; 3.73 5.06 13.88"}, "run_times": ["structure search with the learned potential PET-MAD and D3 (90 atoms): 375 s on 16 vCPUs (AMD EPYC).", "r²SCAN+rVV10 relaxation of the stack in our DFT code (90 atoms): 1,347 s on 16 vCPUs (AMD EPYC).", "r²SCAN+rVV10 gating of the stack with frozen ions in our DFT code (90 atoms): 601 s on 32 vCPUs (AMD EPYC).", "r²SCAN+rVV10 gating of the stack with relaxed ions in our DFT code (90 atoms): 2,682 s on 60 vCPUs (Intel Xeon).", "r²SCAN+rVV10 dielectric response of the bulk crystal in our DFT code (12 atoms): 39 s on 16 vCPUs (AMD EPYC)."]}